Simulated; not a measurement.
{"formula": "Li2MgCoCl6", "space_group": "R3", "property": "effective masses", "method": {"name": "r²SCAN+U without spin–orbit coupling or phonons, as the bare bands' conductivity masses, averaged over each edge's carriers at 300 K", "program": "The DFT code and BoltzTraP2 26.3.1"}, "notes": ["A carrier's mass is the harmonic mean over directions.", "The distance to the next band is the least at one k-point, among the states within 0.1 eV of the edge.", "The moments are held in their order, which a real crystal may have lost at 300 K. Another order, even of nearly the same energy, can halve or double a heavy mass.", "Values are capped at 50 mₑ. A heavier mass is only rough, and the interpolation's noise can make it far too light.", "These masses can depend strongly on the U, and with the same U two codes differed by a quarter in one of our tests. Real carriers in such a crystal may hop as small polarons, which are left out.", "The remaining notes are on the crystal's structure and ground state.", "In our tests on five chlorides and bromides, the gap in r²SCAN with a U was up to 1.5 eV too narrow.", "r²SCAN+U can choose the wrong magnetic order, or give one to a crystal that really has none."], "caution": "Some of these results are doubtful; see the notes after them.", "values": {"electron_mass_mₑ": "over 50", "electron_masses_by_direction_mₑ": {"in the ab plane": "over 50", "along c": "over 50"}, "electron_density_of_states_mass_mₑ": 19, "effective_density_of_conduction_states_at_300_K_per_cm3": 2.1e+21, "distance_to_the_next_conduction_band_of_its_spin_eV": 0.64, "hole_mass_mₑ": 3.8, "hole_masses_by_direction_mₑ": {"in the ab plane": 4.1, "along c": 3.3}, "hole_density_of_states_mass_mₑ": 6.5, "effective_density_of_valence_states_at_300_K_per_cm3": 4.2e+20, "distance_to_the_next_valence_band_of_its_spin_eV": 0.06}, "structure": {"cell": {"a": 6.279, "c": 17.099}, "sites": [["Li", "3a", 0, 0, 0], ["Li", "3a", 0, 0, 0.5002], ["Mg", "3a", 0, 0, 0.1941], ["Co", "3a", 0, 0, 0.6942], ["Cl", "9b", 0.0235, 0.3436, 0.7673], ["Cl", "9b", 0.0262, 0.6766, 0.2691]], "relaxed_in": "r²SCAN+U (U = 2.3 eV on Co)", "starting_structure": "a calculated one from the Alexandria database"}, "ground_state": {"method": "r²SCAN+U", "program": "dft", "energy_above_hull_meV_per_atom": 35, "magnetic_order": "antiferromagnetic", "kind_of_order_is_decided_in_this_method": false}, "notes_on_the_results": {"notes": ["Electrons: 150 mₑ in the ab plane and 1100 along c, with a harmonic mean of 210. Their density-of-states mass, with all bands and valleys, is 19.0 mₑ. At the edge's own wavevector, the next band of its spin lies 0.73 eV higher. Among the states within 0.1 eV of the edge, that vertical distance falls to about 0.64 eV.", "The magnetic cell is twice as large as the crystal's primitive cell. That folds the bands, so the next band can be the same one, brought from another wavevector.", "The remaining notes are on the crystal's structure and ground state.", "The magnetic order is undecided, since the lowest states are too close to rank with confidence."], "on_the_method": {"known_error": "We have no test on magnets or on bands as narrow as its electrons' and holes', whose masses depend strongly on the functional and the U, and whose real carriers often hop as small polarons."}}, "run_times": {"this_property": ["r²SCAN+U single point with band energies, 5 runs (20 atoms, 108 k-points, spin-polarised): from 20 s (bands at 3 k-points) to 2.4 min (bands at 320 k-points) on 16 vCPUs, summing to 5.1 min.", "BoltzTraP2, band interpolation and Boltzmann transport (20 atoms, 20 bands, 231 irreducible k-points): 7 s on 4 vCPUs (AMD EPYC).", "Together these used 82 vCPU-minutes."]}}